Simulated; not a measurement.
{"formula": "LiCuO", "space_group": "I4/mmm", "property": "point defect", "of": {"defect": "Eu on Cu's site"}, "method": {"name": "r²SCAN supercell at one k-point, searched from several starting structures in PBEsol, corrected for its size, and set against HSE06's band edges", "program": "VASP 6.6.1, with our DFT code for the band edges and the permittivity, and pydefect 0.10.1 for the correction", "known_error": "Levels of a 4f shell weren't checked against measurement, but in r²SCAN Eu's lay 1.1 and 2.9 eV nearer the valence band, in two crystals, than an empirical model of spectra puts them; formation energies were 0.5 eV off for Schottky and Frenkel pairs, nearly all in halides, and a like calculation of neutral oxygen vacancies was 0.8 eV off."}, "notes": ["Charges from +2 to −2 were calculated, in a supercell of 96 atoms whose images lie 11.4 Å apart. There, at one mean-value k-point, away from Γ, VASP relaxed 18 defect structures with PBEsol, and then, with r²SCAN, the best at each charge that the defect held. A relaxation stops, often at its first step in the second functional, once it is predicted to gain under 4 meV more in the first or 8 meV in the second, and that gain is counted. One that runs out of steps may have up to 50 meV left. The size correction (after Kumagai and Oba) uses a static permittivity of 6.4 to 8.6 by axis.", "Each charge's spin was set by Hund's rule. Only the nearest neighbours are listed, so longer bonds may be left out.", "The remaining notes are on the crystal's structure and ground state.", "r²SCAN puts Cu's and Ag's filled d levels too high, so such a compound's gap is typically 0.8 to 1.5 eV too narrow, and can close."], "caution": "Some of these results are doubtful; see the notes after them.", "structure": {"cell": {"a": 8.394, "c": 3.824}, "sites": [["Li", "8i", 0.3518, 0, 0], ["Cu", "8h", 0.3412, 0.3412, 0], ["O", "8j", 0.1904, 0.5, 0]], "relaxed_in": "r²SCAN", "starting_structure": "a measured one from the Crystallography Open Database"}, "values": {"stable_charges": null, "transition_levels": null, "formation_energy_with_fermi_level_at_valence_band_top_eV": null, "formation_energy_with_fermi_level_in_mid_gap_eV": null}, "ground_state": {"method": "r²SCAN", "program": "our DFT code", "energy_above_hull_meV_per_atom": 0, "magnetic_order": "none"}, "notes_on_the_results": {"notes": ["The band edges are HSE06's, by our DFT code, 2.3 eV apart. Aligned by the mean electrostatic potential, HSE06's valence-band top lies 0.66 eV below r²SCAN's, and its conduction-band bottom 0.11 eV above r²SCAN's, whose gap is 1.52 eV with the supercell's settings. Unless it is said below, a deep level stays put while those edges move, so its depth changes by that edge's shift.", "The defect's levels aren't settled, since at a charge of −1 and −2 the whole cell rearranged. Started from the same rearrangement, the perfect supercell gains nothing that matters in PBEsol, so the rearrangement is the defect's own, and reaches too far for this cell.", "The study goes on without counting those runs of the defect, so none of the numbers below is settled. As the Fermi level rises through the gap, the defect's charge goes from +2 to +1, then 0. (+2/+1) lies 0.35 eV above the valence-band top and 1.94 eV below the conduction-band bottom. (+1/0) lies 1.75 eV above the valence-band top and 0.54 eV below the conduction-band bottom.", "At a charge of +2, with six unpaired electrons and 90% of the atoms' spin on one Eu, it has 2 O at 2.18 to 2.21 Å, where Cu had 2 O at 1.84 Å, and lies 0.7 Å off the site. At a charge of +1, with seven unpaired electrons and 97% of the atoms' spin on one Eu, it has 4 O at 2.24 to 2.62 Å and 2 Li at 2.62 Å, where Cu had 2 O at 1.84 Å, and lies 1.1 Å off the site, and one Cu atom has moved 0.9 Å away from the defect's site. At a charge of 0, with eight unpaired electrons and 90% of the atoms' spin on one Eu, it has 4 O at 2.30 to 2.51 Å and 2 Li at 2.60 Å, where Cu had 2 O at 1.84 Å, and lies 1.2 Å off the site, and one Cu atom has moved 1.2 Å away from the defect's site.", "Formation energy, not settled: 3.94 eV with the Fermi level in mid-gap (2.44 eV at the valence-band top and 4.55 eV at the conduction-band bottom), under the conditions of growth that favour the defect most, with chemical potentials, counted from the elements at 0 K, of −5.04 eV for Eu and 0.00 eV for Cu, in equilibrium with elemental Cu, solid Eu₂O₃ and solid Li₂O from the Materials Project.", "At a charge of 0 the defect can capture a hole from the valence-band top, which frees 1.75 eV. Its luminescence isn't settled, since its levels aren't, so these numbers are only for information. The atoms then move, by 3.6 amu^½ Å in mass-weighted distance, and give 0.26 eV to phonons, so the emission peaks at 1.50 eV. Of that relaxation, 0.05 eV is the correction for the cell's size, mostly for the ions' polarisation beyond it. The motion and its forces are only those within the cell. By the forces that set off that motion, the phonons' mean energy is 45 meV, and so the Huang–Rhys factor is 5.7. That makes the band 0.25 eV wide at half its height in the cold, and 0.30 eV at 300 K. The two states' parabolas cross 2.2 eV up, which is the classical barrier to capture without light. Any error in HSE06's gap passes into these energies.", "At a charge of −1 and −2 at least one starting structure didn't settle, or rearranged the whole cell, and is left out. Where Eu has a partly filled d or f shell, its levels are less sure, since r²SCAN misplaces such a shell. Spin–orbit coupling is left out, though it is strong in the f shell of Eu.", "These further numbers aren't settled. States at a charge of −1 and −2 aren't counted, since the whole cell rearranged. If they are counted, then by r²SCAN's own states, at +2, +1, 0, −1 and −2, (+1/−1) lies 0.86 eV below the conduction-band bottom, and the uncounted state at a charge of −2 misses being stable by 0.61 eV."]}, "run_times": {"this_property": ["Our DFT code, r²SCAN single point (12 atoms, 81 k-points): 9 s on 4 vCPUs (AMD EPYC).", "Our DFT code, HSE06 single point with band energies (12 atoms, 192 k-points, bands at 2 k-points): 51 s on 16 vCPUs (AMD EPYC).", "Our DFT code, r²SCAN single point with band energies (12 atoms, 192 k-points, bands at 4 k-points): 8 s on 4 vCPUs (AMD EPYC).", "Our DFT code, r²SCAN DFPT Γ-point phonons, permittivity and Born charges with their ground state (12 atoms, 160 k-points, further k-points of its own for the field's response): 24 s on 16 vCPUs (AMD EPYC).", "pydefect, finite-size charge corrections, 22 runs: 2 to 4 s each on 4 vCPUs (AMD EPYC), summing to 65 s.", "Its runs, timed or not, include those on the perfect crystal, and any on an element, but not those behind its hull of competing phases."]}}